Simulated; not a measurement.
{"material": "amorphous SiO₂/largely crystalline HfO₂ with an oxide layer of 75% La and 25% Sn", "family": "dipole layers between amorphous silica and largely crystalline hafnia", "design": {"dopant": "Sn", "codopant": "La", "share": 75}, "added_cations_1e14_per_cm2": {"La": 5.44, "Sn": 1.81}, "method": "Learned potentials made this structure. NEP89 quenched the two films, and PET-MAD relaxed them, and then, with every mass set to 25 u, melted the middle of the stack at 5000 K, held it at 3200 K for 4.5 ps, cooled it to 1400 K in 9 ps and then to 100 K, and relaxed it. r²SCAN at 500 eV (PAW, Γ point, dipole correction) then relaxed it for up to 12 steps, towards 0.12 eV/Å. Atoms tagged 0 stayed where the potentials put them, and those tagged 2 moved as one body. The undoped stacks' and crystalline oxides' values were calculated beforehand in the DFT code, with the same PAW files. A threshold shift is the vacuum step of a blank, which is the same stack with a layer of HfO₂, less this stack's.", "check_against_measurements": "This method missed its check: for six elements, differences between mean shifts were 0.32 V off, where 0.25 was allowed and predicting no change gives 0.44. That supports a large change's direction, and not its size. The other quantities are unchecked. No measured shift was compared for Sn.", "limits": "There is no silicon channel, gate metal or fixed charge, and the layer was put at the interface by hand. The potentials have no explicit long-range electrostatics. PET-MAD's energies favour large dipoles more than r²SCAN's do, so it probably exaggerates differences between layers. The slab's free faces can set its gap. The melt's height is fixed by an assumed volume for each oxide, which the added thickness mostly repeats.", "note": "This is one small glass. Its step scatters from glass to glass by 0.6 to 1.2 V, depending on the layer, so only the mean of many is a prediction. A state's shares are as the DFT code divides it among the atoms, and another division would give other shares.", "zero_of_the_shifts": "The blank only adds HfO₂ to HfO₂, which should shift nothing, yet its vacuum step lies 0.26 ± 0.05 V from that of the stack with no layer, for an unknown cause. So the zero of these shifts is unsure by about that much, and those from the blank were mostly more negative than the measured ones.", "threshold_shift_of_all_cells_V": {"mean": -0.511, "standard_error": 0.065, "cells": 123, "mean_from_the_stack_with_no_layer": -0.237}, "r2SCAN": {"vacuum_step_hafnia_less_silica_eV": -1.0, "slab_gap_eV": 3.889, "highest_filled_state_shares": {"O": 0.9, "Si": 0.01, "Hf": 0.01, "La": 0.08, "Sn": 0.0}, "lowest_empty_state_shares": {"O": 0.49, "Si": 0.02, "Hf": 0.42, "La": 0.02, "Sn": 0.05}, "threshold_shift_V": -0.102, "largest_force_left_eV_per_angstrom": 0.106, "dopants": {"La": {"effective_coordination_number": 5.22, "oxygen_bond_angstrom": 2.403, "share_of_its_oxygens_on_Si": 0.48, "share_of_its_oxygens_on_Hf": 0.71}, "Sn": {"effective_coordination_number": 5.89, "oxygen_bond_angstrom": 2.062, "share_of_its_oxygens_on_Si": 0.25, "share_of_its_oxygens_on_Hf": 0.83}}, "Si_O_Si_bridges": 39, "oxygens_on_one_Si": 18, "O_O_bonds": 0}, "structure_from_the_learned_potentials": {"cell_angstrom": [10.5, 10.5, 30.0], "elements": "O Si O Si O O Si Si O Si O Si O O O O Si O O O O Si Si O O O Si O O O O O Si O O O O Si O O O O Si O O Si Si Si O O O Si O O Si O O O O O O Si Si O O O O O Si Si Si Si O O O O O Hf O Hf O Hf O O O O Hf O O O Hf O O O Hf Hf O O O O O Hf O O O Hf O O O O O Hf Hf Hf Hf Hf Hf O O Hf O O O O Hf Hf O Hf O O Hf O Hf O O O O Hf Hf Hf O O O O La La O O O O O La O O O Sn O Sn La O O La La O O", "tags": "110001111000001110101000011001101010100010010100000011001001111111111100121211121111221212211211111221221222122112122122212212122222111122121211111111111111111111111", "positions_angstrom": [[6.905, 7.032, 14.016], [6.954, 3.642, 11.012], [5.775, 4.204, 5.733], [0.482, 7.724, 6.376], [7.397, 4.171, 7.743], [2.568, 3.714, 10.186], [5.536, 9.213, 11.222], [7.204, 6.545, 17.261], [8.5, 3.472, 11.446], [7.151, 4.893, 6.296], [1.87, 5.605, 8.611], [2.647, 4.184, 8.622], [4.549, 8.046, 6.634], [10.038, 4.964, 7.608], [6.8, 2.613, 9.788], [6.669, 5.197, 10.627], [6.392, 6.649, 9.998], [0.224, 9.252, 5.832], [7.764, 7.55, 9.751], [6.677, 8.81, 7.747], [5.844, 3.192, 12.117], [1.114, 0.074, 6.284], [10.056, 5.0, 5.976], [2.691, 8.866, 8.537], [0.391, 0.531, 7.652], [9.093, 3.104, 13.905], [4.646, 2.971, 13.219], [0.072, 7.45, 7.952], [1.223, 1.496, 5.503], [10.332, 6.077, 10.159], [10.326, 8.27, 17.21], [8.544, 4.627, 5.472], [2.76, 9.82, 9.808], [0.797, 4.043, 5.496], [3.207, 3.55, 12.675], [3.434, 2.932, 5.787], [6.704, 9.871, 10.219], [5.918, 7.465, 7.265], [4.088, 4.281, 7.886], [10.306, 6.548, 5.494], [0.618, 4.045, 12.163], [8.363, 1.619, 7.838], [0.286, 5.98, 8.632], [1.511, 1.758, 11.695], [2.669, 10.062, 6.338], [9.525, 3.981, 12.617], [9.507, 0.617, 8.46], [7.537, 9.067, 9.092], [5.611, 6.534, 8.557], [2.092, 7.518, 6.324], [8.942, 9.605, 8.565], [4.738, 3.371, 6.69], [2.198, 9.053, 15.083], [10.082, 1.154, 9.913], [7.131, 2.637, 8.227], [1.788, 3.089, 7.749], [7.178, 8.146, 17.54], [5.706, 2.26, 7.46], [6.842, 6.506, 6.328], [5.292, 10.323, 16.338], [7.15, 5.729, 18.719], [2.043, 7.58, 14.333], [6.948, 2.724, 17.204], [4.106, 9.729, 10.629], [5.193, 3.618, 14.579], [1.355, 9.738, 10.753], [5.687, 9.6, 12.732], [2.396, 0.882, 9.417], [1.086, 0.843, 10.411], [1.988, 3.354, 11.644], [1.808, 2.898, 6.112], [3.081, 8.616, 6.972], [6.992, 2.66, 18.915], [2.027, 9.068, 24.524], [9.997, 0.233, 13.756], [5.527, 9.066, 24.52], [4.078, 2.942, 19.847], [0.302, 6.958, 20.389], [8.933, 8.003, 19.895], [3.778, 2.669, 24.086], [2.006, 5.668, 20.907], [3.806, 1.099, 20.373], [2.033, 6.889, 17.074], [0.434, 1.815, 15.699], [3.78, 4.138, 22.695], [7.279, 4.137, 22.704], [9.122, 1.332, 15.083], [2.036, 6.625, 24.469], [2.058, 8.018, 19.888], [0.277, 4.141, 22.708], [7.276, 2.664, 24.091], [4.254, 8.043, 17.315], [5.6, 0.443, 20.924], [9.026, 6.624, 24.476], [5.322, 4.227, 19.178], [0.21, 1.208, 20.267], [4.024, 5.648, 18.736], [6.971, 1.759, 15.897], [0.943, 2.566, 18.881], [2.031, 3.817, 24.516], [7.281, 1.412, 22.505], [3.597, 6.832, 20.341], [3.785, 6.666, 22.51], [0.269, 1.415, 22.51], [0.117, 10.41, 18.768], [5.53, 5.255, 22.992], [0.275, 9.387, 22.71], [7.28, 6.665, 22.514], [2.88, 1.388, 16.296], [3.776, 9.386, 22.704], [9.025, 3.816, 24.524], [1.566, 2.937, 16.977], [4.776, 1.677, 15.77], [3.778, 7.917, 24.097], [3.733, 6.04, 16.626], [0.277, 7.92, 24.104], [9.027, 5.256, 23.0], [1.999, 0.408, 20.885], [5.528, 1.372, 24.456], [7.277, 7.917, 24.1], [3.776, 1.411, 22.504], [9.029, 0.04, 20.907], [7.279, 9.384, 22.706], [5.528, 6.622, 24.47], [8.997, 9.424, 18.085], [0.276, 2.668, 24.094], [2.987, 4.217, 16.528], [5.528, 0.0, 22.987], [0.279, 6.667, 22.518], [9.025, 9.068, 24.528], [2.026, 0.004, 22.993], [5.524, 3.814, 24.517], [7.33, 6.923, 20.433], [8.108, 3.735, 16.863], [0.638, 6.802, 14.715], [8.995, 5.598, 20.885], [2.025, 1.376, 24.461], [9.025, 0.004, 22.994], [7.476, 1.183, 20.379], [2.03, 5.257, 22.994], [3.935, 10.402, 18.81], [9.023, 1.373, 24.467], [9.108, 2.465, 20.391], [5.615, 5.36, 20.85], [10.256, 7.275, 12.04], [9.352, 4.13, 18.847], [0.101, 6.029, 18.736], [1.832, 7.815, 12.749], [3.467, 6.817, 14.708], [5.538, 7.949, 19.961], [5.36, 3.155, 17.243], [5.446, 8.441, 14.668], [4.268, 1.46, 13.77], [5.519, 7.579, 10.994], [8.814, 0.009, 16.497], [0.138, 6.374, 16.641], [5.906, 6.016, 16.449], [5.53, 9.308, 18.206], [7.331, 4.999, 14.593], [0.231, 4.377, 16.711], [8.557, 6.233, 16.444], [2.085, 9.209, 17.594], [1.708, 0.562, 14.093], [9.122, 5.505, 12.954], [7.18, 10.367, 18.853]]}, "structure_after_r2SCAN": {"cell_angstrom": [10.5, 10.5, 30.0], "elements": "O Si O Si O O Si Si O Si O Si O O O O Si O O O O Si Si O O O Si O O O O O Si O O O O Si O O O O Si O O Si Si Si O O O Si O O Si O O O O O O Si Si O O O O O Si Si Si Si O O O O O Hf O Hf O Hf O O O O Hf O O O Hf O O O Hf Hf O O O O O Hf O O O Hf O O O O O Hf Hf Hf Hf Hf Hf O O Hf O O O O Hf Hf O Hf O O Hf O Hf O O O O Hf Hf Hf O O O O La La O O O O O La O O O Sn O Sn La O O La La O O", "tags": "110001111000001110101000011001101010100010010100000011001001111111111100121211121111221212211211111221221222122112122122212212122222111122121211111111111111111111111", "positions_angstrom": [[7.186, 7.337, 14.091], [7.06, 3.706, 11.01], [5.775, 4.204, 5.733], [0.482, 7.724, 6.376], [7.397, 4.171, 7.743], [2.655, 3.717, 10.187], [5.54, 9.261, 11.186], [7.669, 6.945, 17.3], [8.622, 3.667, 11.429], [7.151, 4.893, 6.296], [1.87, 5.605, 8.611], [2.647, 4.184, 8.622], [4.549, 8.046, 6.634], [10.038, 4.964, 7.608], [6.908, 2.651, 9.804], [6.656, 5.231, 10.631], [6.393, 6.679, 9.996], [0.224, 9.252, 5.832], [7.761, 7.554, 9.724], [6.677, 8.81, 7.747], [5.983, 3.202, 12.111], [1.114, 0.074, 6.284], [10.056, 5.0, 5.976], [2.691, 8.866, 8.537], [0.391, 0.531, 7.652], [9.228, 3.326, 13.89], [4.854, 3.068, 13.271], [0.072, 7.45, 7.952], [1.223, 1.496, 5.503], [10.39, 6.114, 10.17], [10.666, 8.798, 17.077], [8.544, 4.627, 5.472], [2.765, 9.841, 9.793], [0.797, 4.043, 5.496], [3.33, 3.444, 12.699], [3.434, 2.932, 5.787], [6.721, 9.904, 10.197], [5.918, 7.465, 7.265], [4.088, 4.281, 7.886], [10.306, 6.548, 5.494], [0.774, 4.152, 12.153], [8.363, 1.619, 7.838], [0.286, 5.98, 8.632], [1.528, 1.793, 11.689], [2.669, 10.062, 6.338], [9.667, 4.167, 12.588], [9.507, 0.617, 8.46], [7.537, 9.067, 9.092], [5.611, 6.534, 8.557], [2.092, 7.518, 6.324], [8.942, 9.605, 8.565], [4.738, 3.371, 6.69], [2.679, 9.333, 15.013], [10.085, 1.149, 9.918], [7.131, 2.637, 8.227], [1.788, 3.089, 7.749], [7.67, 8.553, 17.564], [5.706, 2.26, 7.46], [6.842, 6.506, 6.328], [5.664, 10.638, 16.447], [7.696, 6.134, 18.762], [2.494, 7.832, 14.325], [7.44, 2.998, 17.245], [4.125, 9.792, 10.579], [5.415, 3.856, 14.551], [1.363, 9.745, 10.757], [5.703, 9.717, 12.672], [2.381, 0.897, 9.408], [1.09, 0.858, 10.42], [2.098, 3.364, 11.651], [1.808, 2.898, 6.112], [3.081, 8.616, 6.972], [7.521, 3.045, 18.942], [2.564, 9.53, 24.593], [10.281, 0.491, 14.218], [6.064, 9.528, 24.589], [4.673, 3.352, 19.922], [0.839, 7.389, 20.44], [9.435, 8.451, 19.971], [4.315, 3.13, 24.155], [2.514, 6.097, 20.971], [4.353, 1.523, 20.447], [2.432, 7.3, 17.094], [0.95, 2.493, 15.463], [4.317, 4.6, 22.764], [7.817, 4.599, 22.773], [9.547, 1.856, 15.342], [2.573, 7.087, 24.538], [2.602, 8.407, 19.919], [0.814, 4.603, 22.777], [7.814, 3.126, 24.16], [4.703, 8.378, 17.459], [6.132, 0.87, 21.007], [9.564, 7.086, 24.545], [5.864, 4.653, 19.204], [0.746, 1.596, 20.322], [4.491, 6.013, 18.827], [7.367, 1.987, 15.962], [1.401, 2.881, 18.863], [2.568, 4.278, 24.585], [7.819, 1.874, 22.574], [4.128, 7.237, 20.401], [4.323, 7.128, 22.579], [0.807, 1.877, 22.579], [0.78, 10.562, 19.038], [6.067, 5.717, 23.061], [0.812, 9.848, 22.779], [7.818, 7.126, 22.582], [3.231, 1.655, 16.446], [4.313, 9.848, 22.772], [9.563, 4.277, 24.593], [1.999, 3.342, 16.978], [5.136, 1.992, 15.913], [4.316, 8.379, 24.166], [4.14, 6.419, 16.749], [0.814, 8.382, 24.173], [9.565, 5.718, 23.069], [2.545, 0.884, 20.98], [6.066, 1.834, 24.525], [7.815, 8.378, 24.169], [4.314, 1.873, 22.573], [9.541, 0.467, 20.954], [7.817, 9.846, 22.775], [6.066, 7.084, 24.539], [9.548, 9.9, 18.255], [0.813, 3.13, 24.163], [3.49, 4.548, 16.659], [6.066, 0.462, 23.056], [0.817, 7.129, 22.587], [9.563, 9.529, 24.597], [2.563, 0.465, 23.062], [6.062, 4.276, 24.586], [7.88, 7.317, 20.499], [8.611, 3.974, 16.793], [1.062, 7.107, 14.717], [9.53, 6.034, 20.952], [2.563, 1.838, 24.53], [9.563, 0.466, 23.063], [7.994, 1.607, 20.436], [2.568, 5.719, 23.063], [4.455, 10.788, 18.911], [9.561, 1.835, 24.536], [9.64, 2.872, 20.42], [6.165, 5.754, 20.902], [10.731, 7.326, 12.067], [9.833, 4.523, 18.846], [0.497, 6.549, 18.766], [2.312, 7.93, 12.722], [3.895, 7.074, 14.783], [6.056, 8.328, 20.031], [5.865, 3.492, 17.278], [5.757, 8.803, 14.718], [4.602, 1.59, 13.946], [5.521, 7.629, 10.976], [9.57, 1.067, 17.177], [0.519, 6.843, 16.667], [6.328, 6.359, 16.588], [6.022, 9.657, 18.303], [7.575, 5.304, 14.645], [0.707, 4.84, 16.838], [8.971, 6.571, 16.432], [2.604, 9.633, 17.632], [2.025, 0.877, 14.176], [9.359, 5.704, 12.95], [7.651, 10.728, 18.948]]}, "run_times": ["melt and quench of 2 cells with the learned potential PET-MAD, 64 runs (165 atoms): 2,073 to 5,273 s each on 4 vCPUs (AMD EPYC, Intel Xeon).", "r²SCAN relaxation, 128 runs (165 atoms): 131 to 2,076 s each on 16 vCPUs (AMD EPYC, Intel Xeon).", "HSE06 single point, 4 runs (165 atoms): 405 to 463 s each on 16 vCPUs (AMD EPYC)."]}